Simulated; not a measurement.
{"property": "migration barrier, by several methods", "host": "AlN", "host_structure": "wurtzite", "defect": "interstitial Si", "charge": 0, "unpaired_electrons": 0, "definition": "The highest point of the lowest path that was found on which the guest can travel without end in at least one direction, counted from the defect's lowest form (a form is a relaxed local minimum), at a fixed charge and spin. As for diffusion in equilibrium, the path needn't pass through that form, though a guest that starts there has to get out of it first. The guest may take a host atom's site while that atom stays beside it (within 3.3 Å for the lowest form, unless the path has a lower one, and about 4.7 Å on the way, or 0.3 Å more in the larger cell). It leaves out the energy to form the defect, and any trapping at others. That path is r²SCAN's, for travel within the (0 0 1) plane. A rough first look in r²SCAN tried the charges +4, +2 and 0. This one was taken as the lowest of those over part of the gap. It needn't be the stable one at a given Fermi level.", "in_every_method": "The structures are r²SCAN's, in fixed supercells on the host's r²SCAN lattice, and the other methods' values are at those. A method shares the doubts of those that it builds on. There is no zero-point, thermal or spin–orbit term, and the two functionals have no added dispersion term. The values are for supercells with no spin polarisation, and a state with opposite moments on two parts of the defect can be lower.", "check_against_measurements": "Only the two functionals were set against measurements of anything like this defect. The search can miss a lower form or path, which no later method would mend, and a measured barrier can include trapping or be along a harder direction.", "methods": [{"method": "r²SCAN", "program": "dft", "how": "Plane-wave PAW DFT, on the host's r²SCAN lattice, with the supercell fixed and all atoms free. Forms were relaxed from many starts and joined by climbing-image elastic bands, in r²SCAN at 420 eV, in 96 sites with one mean-value k-point. The search then went on from its low forms and hops in 300 sites with the Γ point. In all it took 211 relaxations and 196 bands in r²SCAN. r²SCAN's barrier is from single points on the deciding structures, at 520 eV with one mean-value k-point. Those runs were made earlier, and aren't among the times below.", "known_error": "It missed 10 loosely measured barriers of interstitials, most in nitrides, by 0.43 eV on average (at worst 1.15 too low).", "barrier_eV": 0.7}, {"method": "HSE06", "program": "dft", "how": "r²SCAN's value, plus the change from r²SCAN to HSE06 in self-consistent single points, in 96 sites at 520 eV with one mean-value k-point.", "known_error": "With its own structures it did about as well as r²SCAN on those.", "barrier_eV": 0.66}, {"method": "RPA+ on r²SCAN's orbitals", "program": "dft", "how": "r²SCAN's value, plus the change from r²SCAN to exact exchange with random-phase correlation and a local short-range correction, evaluated once on r²SCAN's orbitals. That is for the whole cell of 96 sites at 500 eV, without the cores' correlation, at the one k-point (½, ½, 0).", "known_error": "It wasn't checked on this sort of defect, and was no nearer than r²SCAN to other guests' measured barriers. Another k-point moved its change by up to 0.24 eV in a test with a small gap, and by 0.03 or less in four others.", "barrier_eV": 0.68, "each_run_with_its_scf": ["8.5 minutes on 32 vCPUs, with 16 GiB", "9.1 minutes on 32 vCPUs, with 16 GiB"]}, {"method": "RPA+ on HSE06's orbitals", "program": "dft", "how": "HSE06's value, plus the change from HSE06 to exact exchange with random-phase correlation and a local short-range correction, evaluated once on HSE06's orbitals. That is for the whole cell of 96 sites at 500 eV, without the cores' correlation, at the one k-point (½, ½, 0).", "known_error": "It wasn't checked on this sort of defect, and was no nearer than r²SCAN to other guests' measured barriers. Other k-points moved its change by up to 0.05 eV in five hops in Si and Ge.", "barrier_eV": 0.68, "each_run_with_its_scf": ["10.1 minutes on 32 vCPUs, with 21 GiB", "16.1 minutes on 32 vCPUs, with 22 GiB"]}, {"method": "CCSD(T) embedded in RPA+", "program": "dft", "how": "The value in RPA+ on HSE06's orbitals, plus the change when coupled cluster with singles, doubles and perturbative triples replaces it for 60 electrons on and around 1 Si, 7 N and 6 Al, in the same cell and at the same k-point. It keeps about 8 to 11 virtual natural orbitals for each occupied one, with an MP2 correction for more. The rest of the crystal stays in RPA+.", "known_error": "It wasn't checked on this sort of defect, and was no nearer than r²SCAN to other guests' measured barriers. A larger region or more virtual orbitals moved it by up to 0.03 eV in five simple closed-shell hops.", "barrier_eV": 0.66, "each_run_with_its_scf_and_rpa": ["30.4 minutes on 32 vCPUs, with 39 GiB", "36.8 minutes on 32 vCPUs, with 39 GiB"]}], "warnings_in_those_runs": {"correlation_precision": "With these settings, the correlated method runs partly below double precision."}, "structures": {"about": "r²SCAN's places in the smaller cell, in Å, of the atoms near the change, at the minimum and then at the saddle, where like atoms are paired by nearness. The saddle needn't lie beside the minimum, so the arrows needn't show a single hop, and an atom's periodic image may be nearer to the guest than the place that is shown. A star marks CCSD(T)'s region.", "unit_cell_ang": [[3.107, 0.0, 0.0], [-1.553, 2.69, 0.0], [0.0, 0.0, 4.978]], "supercell_ang": [[0.0, 0.0, 9.957], [0.0, 10.762, 0.0], [-9.32, 5.381, 0.0]], "atoms": ["Si* 0.00 0.00 0.00 → -0.66 -0.13 0.13", "N* 0.00 0.96 1.37 → -0.09 1.41 0.45", "Al* 1.74 1.45 1.25 → 1.60 1.41 1.06", "Al* -1.74 1.45 1.25 → -1.72 1.67 1.22", "Al* 0.00 0.40 3.24 → -0.01 0.32 3.48", "Al* 0.00 -1.92 1.12 → -0.01 -1.89 1.27", "Al* 0.00 0.40 -2.23 → -0.08 0.27 -2.04", "N* -3.04 0.34 0.44 → -2.94 0.37 0.45", "N* 1.72 1.30 3.14 → 1.56 1.23 2.95", "N* -1.71 1.30 3.14 → -1.59 1.29 3.04", "N* -1.63 3.09 0.41 → -1.73 3.31 0.42", "Al* 0.00 3.85 1.01 → 0.01 3.87 0.97", "N* 1.63 3.09 0.41 → 1.70 3.18 0.42", "N* -1.62 -2.53 0.42 → -1.59 -2.53 0.43", "N 0.00 -1.56 -2.21 → 0.05 -1.61 -2.28", "Al -1.53 -2.39 -1.49 → -1.51 -2.35 -1.49", "Al -3.07 -1.49 1.01 → -3.05 -1.49 1.03", "Al -3.07 0.35 -1.50 → -3.02 0.34 -1.50", "Al -1.58 3.01 -1.50 → -1.57 3.05 -1.46", "N -1.65 1.29 -2.26 → -1.62 1.34 -2.25", "N 0.00 -1.53 2.97 → 0.01 -1.57 3.10", "Al 1.58 3.01 -1.50 → 1.55 3.00 -1.46", "N 1.63 -2.53 0.42 → 1.56 -2.44 0.43", "N 1.66 1.29 -2.26 → 1.54 1.22 -2.14", "N 3.05 0.34 0.44 → 3.04 0.36 0.43", "Al 1.54 -2.39 -1.49 → 1.55 -2.39 -1.50"]}, "run_times": ["r²SCAN single point, in the DFT code, 2 runs (97 atoms): 8 s each on 16 vCPUs (AMD EPYC).", "HSE06 single point, in the DFT code, 2 runs (97 atoms): 33 to 36 s each on 16 vCPUs (AMD EPYC).", "RPA+ single point on r²SCAN's orbitals, in the DFT code, 2 runs (97 atoms): 510 to 547 s each on 32 vCPUs (AMD EPYC).", "RPA+ single point on HSE06's orbitals, in the DFT code, 2 runs (97 atoms): 610 to 965 s each on 32 vCPUs (AMD EPYC, Intel Xeon).", "CCSD(T) within RPA+ single point on HSE06's orbitals, in the DFT code, 2 runs (97 atoms): 1,822 to 2,210 s each on 32 vCPUs (AMD EPYC)."]}